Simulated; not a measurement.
{"formula": "Co3Ge", "space_group": "P6_3/mmc", "property": "electric field gradients and quadrupole couplings", "method": {"name": "r²SCAN", "program": "dft", "known_error": "In our tests on 74 crystals, none a known magnet or with a U, 83 quadrupole couplings lay typically 10% from the measured ones, but small ones can be far off, and in four salts with nearly degenerate d orbitals Fe's Mössbauer splittings were mostly 1.6 to 3 times too large."}, "notes": ["The gradients are for atoms at rest. Vzz is the tensor's principal value of largest size. A coupling is the size of eQVzz/h, for the isotope's tabulated quadrupole moment Q (Stone, IAEA, INDC(NDS)-0833, 2021).", "The gradients are those of the magnetic state, whose order, uneven filling of the orbitals or slight distortion can give a site a gradient or an asymmetry that the structure's symmetry forbids. Where it makes a site's atoms differ, the largest is given. An NQR line leaves out the hyperfine field of that order, which would split it.", "The remaining notes are on the crystal's structure and ground state.", "r²SCAN puts the magnetic metals Cr, Fe and Co too low in energy beside many of their compounds, so one that has been made can seem unstable, most of all where that element is among its competing phases.", "r²SCAN can give a metal moments that are too large, or that the real one lacks, and can choose the wrong order."], "caution": "Some of these results are doubtful; see the notes after them.", "values": {"sites": {"Co": {"Vzz_1e21_V_per_m2": 5.35, "asymmetry": 0.92, "Vzz_axis": "along c", "isotope": "59Co", "quadrupole_coupling_size_MHz": 54.3, "highest_NQR_line_MHz": 10.6}, "Ge": {"Vzz_1e21_V_per_m2": -1.26, "asymmetry": 0.0, "isotope": "73Ge", "quadrupole_coupling_size_MHz": 5.97, "highest_NQR_line_MHz": 0.995}}}, "structure": {"cell": {"a": 5.019, "c": 4.137}, "sites": [["Co", "6h", 0.8337, 0.6674, 0.25], ["Ge", "2c", "1/3", "2/3", 0.25]], "relaxed_in": "r²SCAN", "starting_structure": "a calculated one from the Open Quantum Materials Database"}, "ground_state": {"method": "r²SCAN", "program": "dft", "energy_above_hull_meV_per_atom": 117, "magnetic_order": "ferromagnetic", "kind_of_order_is_decided_in_this_method": false}, "notes_on_the_results": {"notes": ["By Löwdin's projections, Co's d orbitals hold 7.85 electrons, and dxy + dx²−y² − (dxz + dyz)/2 − dz² is +0.17, with z along the axis of Vzz. These counts move charge from anions to cations, so they compare only between sites with like neighbours, and to about 0.03 electron. A positive imbalance makes Vzz more positive, but uneven p orbitals, which aren't counted, often outweigh it.", "At Ge, a coarser mesh of k-points may change the gradient by up to a quarter, or by 0.04 × 10²¹ V/m² where it is small.", "Where the asymmetry is near 1, Vzz's sign and axis say little.", "The remaining notes are on the crystal's structure and ground state.", "Another structure of this formula, one built by analogy with a form of Fe₃Ge, in space group Fm-3m, lies 83 meV per atom below the crystal.", "The magnetic order is undecided, since the lowest states are too close to rank with confidence."]}, "run_times": {"this_property": ["r²SCAN single point with electric field gradients, 2 runs (8 atoms, spin-polarised): 33 s (2,535 k-points) and 64 s (5,120 k-points) on 16 vCPUs (AMD EPYC).", "r²SCAN single point (8 atoms, 1,200 k-points, spin-polarised): 46 s on 4 vCPUs (AMD EPYC).", "Together these used 29 vCPU-minutes."]}}